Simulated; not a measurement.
{"formula": "Sc2TiPt3", "space_group": "Immm", "property": "optical response and colour of a metal", "method": {"name": "r²SCAN", "program": "dft", "known_error": "In our tests on 21 metals, its reflectance near 633 nm missed the measured one by 4 percentage points in the median, but by 19 to 28 in copper, TiN and AuAl₂, and in an earlier test by 38 in VN."}, "notes": ["The spectrum is that of independent particles, without local fields or spin–orbit coupling. The free electrons' damping isn't calculated, but taken as 0.1 eV. The transitions between bands are smeared by 0.1 eV, and their lifetimes, which would smooth peaks and dips, are left out.", "A reflectance is a flat surface's at normal incidence, and the colour is that of its mirror reflection in daylight. They and ε are means over polarisations. The film is free-standing and has that mean ε, and the sunlight is AM1.5G. The sphere is far smaller than the wavelength, and a value for a range is a mean over photon energy. The dip is the lowest clear local minimum from 390 to 750 nm, and its place is only rough.", "The lowest plasmon is taken as the first energy at which ε₁ rises through zero with an ε₂ under 2, or under 5 if that zero is sharp. The strongest peak of energy loss can lie far higher. Over 8 eV ε₁ often grazes zero, so the plasmon can be many eV wide, and another zero could have counted. Its energy hasn't been tested against measurement."], "structure": {"cell": {"a": 3.294, "b": 4.314, "c": 14.824}, "sites": [["Sc", "4i", 0, 0, 0.3241], ["Ti", "2b", 0, 0.5, 0.5], ["Pt", "2d", 0.5, 0, 0.5], ["Pt", "4i", 0, 0, 0.1366]], "relaxed_in": "r²SCAN", "starting_structure": "a calculated one from the Alexandria database"}, "values": {"unscreened_plasma_energy_of_free_electrons_eV": 3.8, "least_unscreened_plasma_energy_over_polarisations_eV": 1.87, "polarisation_of_plasmon_and_onset": "along a", "lowest_plasmon_eV": 12.17, "interband_onset_eV": null, "reflectance_percent": {"450 nm": 45, "550 nm": 53, "633 nm": 51, "650 nm": 51}, "permittivity_at_633_nm": {"ε1": 4.4, "ε2": 19}, "dip_in_reflectance": {"wavelength_nm": 400, "reflectance_percent": 40}, "interband_ε2": {"0.5 eV": 42, "0.75 eV": 38, "1 eV": 31, "1.25 eV": 31, "1.5 eV": 23, "2 eV": 19, "3 eV": 11, "5 eV": 13}, "colour_CIELAB": {"L*": 78, "a*": -5, "b*": 7, "C*": 8}, "sunlight_absorbed_by_an_opaque_piece_percent": 45, "daylight_through_a_10_nm_film_percent": 24, "width_of_hyperbolic_range_eV": 0.0, "absorption_of_a_small_sphere_in_water_um2_per_um3": {"400 to 700 nm": 16, "700 to 1350 nm": 5.0}, "mean_interband_ε2_from_800_to_2500_nm": 33}, "ground_state": {"method": "r²SCAN", "program": "dft", "energy_above_hull_meV_per_atom": 0, "magnetic_order": "none"}, "notes_on_the_results": {"notes": ["The free electrons' plasma energy is 3.80 eV (5.3 along a, 3.5 along b and 1.9 along c). The plasmon is given for light polarised along a, where the crystal conducts best. That polarisation's ε₁ first rises through zero at 2.92 eV, but with an ε₂ of 8.8 that is too damped to count as a plasmon. The lowest zero that is sharp, or has little loss, is the plasmon at 12.17 eV.", "Up to 8 eV, the mean ε₂ of the transitions between bands has a local peak of 14 at 4.6 eV. For light polarised along a, the ε₂ of the transitions between bands is already over 1 at 0.3 eV, the lowest energy that is looked at, so no onset is given. A clear window, in which it stays under 1 just above the plasmon, is looked for only where the plasmon lies under 5 eV.", "At 633 nm, by axis, ε is −4.0 + 17i along a, 4.6 + 22i along b and 13 + 17i along c. Depending on the polarisation, it reflects 56% along a, 52% along b and 46% along c, a contrast of 10 points.", "Between 0.5 and 5 eV, a small sphere of it in water absorbs with its most prominent peak at 2.77 eV, where its cross-section for each volume is 24 μm² per μm³ and ε is −2.2 + 9.2i for the polarisation that absorbs most. By 5 eV that cross-section has risen further, to 41. The sphere's plasmon needs ε₁ near −3.5 and a small ε₂.", "From 0.3 eV, the lowest energy that is looked at, to 2.91 eV, ε₁ is negative for one polarisation and positive for another, and that is the widest of several such stretches. But to count as hyperbolic it has to be larger in size than ε₂ in both, and no such range is 0.05 eV wide. Within that stretch it comes nearest at 1.61 eV, where ε is −13 + 22i along a, −0.01 + 24i along b and 8.5 + 14i along c."]}, "run_times": {"this_property": ["r²SCAN single point with independent-particle optics (6 atoms, 560 k-points, 140-point k-mesh for the optics, 108 bands, k·p interpolation between the k-points): 82 s on 4 vCPUs (AMD EPYC)."]}}